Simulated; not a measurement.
{"formula": "AgInS2", "space_group": "I-42d", "property": "the band gap in the modified Becke–Johnson potential, a semilocal stand-in for a hybrid", "method": {"name": "the mBJ potential, starting from the crystal as relaxed in r²SCAN", "program": "VASP 6.6.1", "run_in": "mBJ", "in_general": "Tran and Blaha's potential (2009) is made for gaps. It is self-consistent on the ground state's structure and magnetic order, without spin–orbit coupling. In our tests against measured gaps, it erred by 0.2 eV without bias for 29 common s–p semiconductors, where r²SCAN was 0.55 too low. mBJ averaged 0.7 too low for wide-gap insulators, 0.4 for empty d shells and 1.3 for copper(I). Open d shells can be far off. VASP gives the potential and its levels, and our own scripts find the band edges.", "caveats": ["The authors of mBJ fitted its two parameters to the measured band gaps of 23 solids, and this crystal may have been among them."]}, "values": {"band_gap_in_mBJ_in_eV": 1.53, "excess_of_the_least_direct_gap_over_the_band_gap_in_mBJ_in_eV": 0}, "structure": {"cell": {"a": 5.897, "c": 11.328}, "sites": [["Ag", "4a", 0, 0, 0], ["In", "4b", 0, 0, 0.5], ["S", "8d", 0.2618, 0.25, 0.125]], "relaxed_in": "r²SCAN", "starting_structure": "a measured one from the Crystallography Open Database"}, "notes_on_the_results": {"notes": ["Band gap in mBJ, by VASP, on the structure that r²SCAN gave: 1.53 eV, direct, at Γ.", "The potential's strength c, which follows from the cell's mean of |∇ρ|/ρ, is 1.28. Becke and Johnson's own potential has c = 1.", "Band gap in r²SCAN itself, by our DFT code in the ground state: 0.82 eV, direct, at Γ."]}, "run_times": {"this_calculation": ["VASP, mBJ ground state and band-edge search (8 atoms, 5×5×5 k-mesh): 2.2 min on 16 vCPUs (Intel Xeon)."]}}